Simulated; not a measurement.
{"formula": "Ba2SbAt", "space_group": "R-3m", "property": "electric field gradients and quadrupole couplings", "method": {"name": "r²SCAN+rVV10", "program": "dft", "known_error": "In our tests on 74 crystals, 83 quadrupole couplings of various elements lay typically 10% from the measured ones, and within 25% four times in five, though small ones can be far off."}, "notes": ["The gradients are for atoms at rest. Vzz is the tensor's principal value of largest size. A coupling is the size of eQVzz/h, for the isotope's tabulated quadrupole moment Q (Stone, IAEA, INDC(NDS)-0833, 2021).", "Spin–orbit coupling is left out, which can move the gradients at and beside Sb and At. In our tests it moved some heavy elements' by next to nothing, and Bi's in Bi₂Se₃ by over half.", "We haven't compared a gradient at At with measurement, so the known error doesn't cover it.", "The remaining notes are on the crystal's structure and ground state.", "Nearly all the compounds of At from which the hull is built are copies of like elements' compounds, so a missing competing phase is likelier than usual.", "Spin–orbit coupling, left out unless a result names it, is strong in At. In our r²SCAN tests it raised four astatides' formation energies by 0.2 eV per At atom, lowered KAtF₄'s by as much, and narrowed the astatides' gaps by up to 0.9 eV.", "The gap in r²SCAN+rVV10 is typically 20 to 30% too narrow, by our tests.", "With spin–orbit coupling a gap in r²SCAN+rVV10 is usually too narrow, so it needn't be nearer the real one than the gap without."], "values": {"sites": {"Ba": {"Vzz_1e21_V_per_m2": 3.81, "asymmetry": 0.0, "isotope": "137Ba", "quadrupole_coupling_size_MHz": 21.7, "highest_NQR_line_MHz": 10.9}, "Sb": {"Vzz_1e21_V_per_m2": 4.55, "asymmetry": 0.0, "Vzz_axis": "along c", "isotope": "121Sb", "quadrupole_coupling_size_MHz": 59.7, "highest_NQR_line_MHz": 17.9}, "At": {"Vzz_1e21_V_per_m2": -6.67, "asymmetry": 0.0}}}, "structure": {"cell": {"a": 5.073, "c": 25.072}, "sites": [["Ba", "6c", 0, 0, 0.2623], ["Sb", "3a", 0, 0, 0], ["At", "3b", 0, 0, 0.5]], "relaxed_in": "r²SCAN+rVV10", "starting_structure": "a guess, made by putting other elements into another crystal's structure, with its cell estimated from like compounds, by learned potentials and a fit to DFT's volumes"}, "ground_state": {"method": "r²SCAN+rVV10", "program": "dft", "energy_above_hull_meV_per_atom": 0, "magnetic_order": "none"}, "notes_on_the_results": {"notes": ["By Löwdin's projections, Sb's p orbital along the axis of Vzz holds 1.37 electrons, and the two across it 1.35 each on average. These counts move charge from anions to cations, so they compare only between sites with like neighbours, and to about 0.03 electron. In our tests an imbalance of under 0.2 electron followed the gradient poorly."]}, "run_times": {"this_property": ["r²SCAN+rVV10 single point with electric field gradients (4 atoms, 242 k-points): 28 s on 4 vCPUs (Intel Xeon).", "r²SCAN+rVV10 single point (4 atoms, 242 k-points): 19 s on 4 vCPUs (Intel Xeon).", "Together these used 3.1 vCPU-minutes."]}}